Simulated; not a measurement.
{"formula": "AcHgIO6", "space_group": "P312", "property": "relaxed structure and formation energy", "method": {"name": "r²SCAN", "program": "our DFT code", "known_error": "On oxides and halides in our tests, it missed measured formation enthalpies by 0.07 eV per atom and volumes by 1% on average."}, "notes": ["A learned potential took the relaxation's first steps, and DFT finished it. No distortion of lower symmetry was looked for, except any that an order of spins or orbitals brings, so the crystal may be unstable against one.", "The values with spin–orbit coupling rest on a further run, with no atom moved. All the others leave it out. In our tests on six compounds, our DFT code and VASP differed by 0.01 eV per atom on average in the coupling's effect on the formation energy.", "The hull is built from a list of measured and predicted phases of these elements, in the same method. Most of those were relaxed by a learned potential and then loosely by DFT, which in a few left the potential's cell as it was.", "Our list of phases has no other structure of this formula, so none was compared.", "Actinium has no stable isotope, so this crystal is radioactive.", "The gap in r²SCAN is typically 20 to 30% too narrow, by our tests."], "values": {"formation_energy_eV_per_atom": -1.345, "energy_above_hull_meV_per_atom": 0, "cohesive_energy_eV_per_atom": 3.82, "band_gap_eV": 2.06, "gap_is_direct": false, "least_direct_gap_eV": 2.14, "density_g_per_cm3": 7.64, "volume_Å3_per_atom": 15.7, "magnetic_order": "none", "formation_energy_with_spin_orbit_eV_per_atom": -1.329, "band_gap_with_spin_orbit_eV": 1.97, "least_direct_gap_with_spin_orbit_eV": 2.07, "dimensions_of_bonding": 3, "is_polar": false, "nearest_neighbours_Å": {"I–O": 1.89, "Hg–O": 2.35, "Ac–O": 2.54}, "neighbours": {"Hg": "6 O at 2.35 Å", "Ac": "6 O at 2.54 Å [AcO₆ octahedron, angles 82 to 101°]", "I": "6 O at 1.89 Å [IO₆ octahedron]", "O": "1 I at 1.89 Å, 1 Hg at 2.35 Å and 1 Ac at 2.54 Å"}, "lowest_mixture_of_other_formulas": [{"formula": "Ac3I2O10", "space_group": "I4/mmm", "share_of_atoms": 0.476, "formation_energy_eV_per_atom": -2.149, "structure_is_by_analogy": true}, {"formula": "HgO", "space_group": "Pnma", "share_of_atoms": 0.222, "formation_energy_eV_per_atom": -0.403, "structure_is_from": "the Materials Project"}, {"formula": "Ac(IO3)3", "space_group": "P2_1/c", "share_of_atoms": 0.206, "formation_energy_eV_per_atom": -1.081, "structure_is_by_analogy": true}, {"formula": "O2", "space_group": "C2/m", "share_of_atoms": 0.095, "formation_energy_eV_per_atom": -0.028, "structure_is_from": "the Materials Project"}], "energy_above_that_mixture_meV_per_atom": -6}, "structure": {"cell": {"a": 5.644, "c": 5.122}, "sites": [["Hg", "1a", 0, 0, 0], ["Ac", "1d", "1/3", "2/3", 0.5], ["I", "1e", "2/3", "1/3", 0], ["O", "6l", 0.3943, 0.0591, 0.7873]], "relaxed_in": "r²SCAN", "before_relaxation": {"source": "a calculated one from the Alexandria database", "space_group": "P312", "cell": {"a": 5.699, "c": 5.155}, "sites": [["Hg", "1a", 0, 0, 0], ["Ac", "1d", "1/3", "2/3", 0.5], ["I", "1e", "2/3", "1/3", 0], ["O", "6l", 0.3944, 0.0572, 0.7852]]}}, "notes_on_the_results": {"notes": ["Through its 6 O, Hg shares edges with 3 I, and corners with 6 Ac. Through its 6 O, Ac shares corners with 6 Hg and 6 I. Through its 6 O, I shares edges with 3 Hg, and corners with 6 Ac.", "The formation energy is relative to solid Hg, fcc Ac, solid I₂ and O₂ molecules.", "No moments survive from a start with parallel spins.", "The band gap is indirect, from a point near k = (0, 0, 0.29) to Γ. The least direct gap lies at Γ. Here k is in the reciprocal axes of the conventional cell."]}, "run_times": {"relaxation_and_ground_state": ["The learned potential PET-MAD, first guess at the structure, which DFT may not use (9 atoms): 10 s on 4 vCPUs (Intel Xeon).", "Our DFT code, r²SCAN single point, 3 runs (9 atoms): from 13 s (4×4×4 k-mesh) to 24 s (324 k-points) on 4 vCPUs (Intel Xeon), summing to 60 s.", "Our DFT code, r²SCAN relaxation (9 atoms, 80 k-points, 6 steps): 21 s on 4 vCPUs (AMD EPYC).", "Our DFT code, r²SCAN single point with band energies, 2 runs (9 atoms, 80 k-points): 5 s (bands at 9 k-points) and 12 s (bands at 66 k-points) on 4 vCPUs (AMD EPYC).", "Our DFT code, r²SCAN+SOC single point with band energies (9 atoms, 4×4×4 k-mesh, bands at 10 k-points): 24 s on 4 vCPUs (AMD EPYC).", "Together these used 8.8 vCPU-minutes."]}}